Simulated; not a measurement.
{"formula": "La4BiTeS2", "space_group": "Imma", "property": "orbital make-up of the electronic states", "method": {"name": "r²SCAN+rVV10, with Löwdin's projections of the states", "program": "our DFT code", "known_error": "In our tests on 61 crystals, our DFT code and VASP agreed within 0.05 eV on a centre and 1 point on a share nine times in ten, but another choice of orbitals often changes a share by 10 to 60% of itself, and typically moves a centre by 0.1 eV, or by 0.3 for an early metal's d and 0.7 for a metal's p."}, "notes": ["Our DFT code projects the states on free atoms' orbitals, made orthogonal by Löwdin's method, and our own script averages over energy, so counts and shares are approximate.", "A shell's centre is the mean energy of the middle 80% of its filled states, over all its element's atoms, and its marks are the means around their 10% and 90% points. Its count includes its share of the bonds, so a formally empty shell has one too.", "Energies are from the Fermi level, and states are counted down to −12 eV, or −17 for La 5d, Bi 6s, Bi 6p, Te 5s, Te 5p and S 3p. A shell may have gaps between its marks, so its centre is a mean and needn't be a level. Weight in a distant band can pull a mark far out, and the centre too.", "Densities of states are of both spins, and are converged to about 5%, except beside narrow peaks and in dips. Those at the Fermi level are averaged over about 0.1 eV, so beside a steep edge they take in its tail.", "The rest of the states lies in shells that aren't named, such as most elements' outer s, or in no orbital, as between the atoms. Most metals' empty p shells aren't projected on, so their neighbours' counts and shares take in part of that weight.", "The d shell of La is wide enough to take in part of the neighbours' states, so its weight in the filled states and at the Fermi level can be too high.", "The f shell of La is empty in the free atom, so its count is mixed in from other states, and its weight in the filled states and at the Fermi level depends much on the projection.", "These states are calculated without spin–orbit coupling, which would split Bi 6p and Te 5p."], "values": {"filled_shells": {"La 5d": {"electrons_per_atom": 2.1, "centre_eV": null, "lower_mark_eV": null, "upper_mark_eV": -0.3}, "La 4f": {"electrons_per_atom": 0.2, "centre_eV": -2.15, "lower_mark_eV": -4.8, "upper_mark_eV": -0.1}, "Bi 6s": {"electrons_per_atom": 1.5, "centre_eV": -10.75, "lower_mark_eV": -10.8, "upper_mark_eV": -10.7}, "Bi 6p": {"electrons_per_atom": 3.6, "centre_eV": -2.18, "lower_mark_eV": -3.2, "upper_mark_eV": -1.5}, "Te 5s": {"electrons_per_atom": 1.6, "centre_eV": -11.96, "lower_mark_eV": -12.0, "upper_mark_eV": -11.9}, "Te 5p": {"electrons_per_atom": 4.4, "centre_eV": -3.67, "lower_mark_eV": -4.6, "upper_mark_eV": -2.8}, "S 3p": {"electrons_per_atom": 4.5, "centre_eV": -4.66, "lower_mark_eV": -5.1, "upper_mark_eV": -3.8}}, "states_at_the_fermi_level_per_eV_per_atom": 0.5, "mean_states_per_eV_per_atom_in_ranges_from_the_fermi_level": {"−1.5 to 0 eV": 0.27, "−0.3 to 0 eV": 0.44, "0 to 0.3 eV": 0.52, "0 to 1.5 eV": 1.01}, "shares_at_the_fermi_level_percent": {"La 5d": 71, "La 4f": 15, "Bi 6p": 4, "Te 5p": 2, "S 3p": 2, "the rest": 5}, "states_at_the_fermi_level_per_eV_per_atom_of_its_element": {"La 5d": 0.72, "La 4f": 0.15, "Bi 6s": 0.002, "Bi 6p": 0.16, "Te 5s": 0.002, "Te 5p": 0.09, "S 3p": 0.041}}, "structure": {"cell": {"a": 8.736, "b": 8.817, "c": 12.419}, "sites": [["La", "8h", 0, 0.0231, 0.7395], ["La", "8i", 0.229, 0.25, 0.5116], ["Bi", "4a", 0, 0, 0], ["Te", "4c", 0.25, 0.25, 0.25], ["S", "4b", 0, 0, 0.5], ["S", "4d", 0.25, 0.25, 0.75]], "relaxed_in": "r²SCAN+rVV10", "starting_structure": "a calculated one from the Alexandria database"}, "ground_state": {"method": "r²SCAN+rVV10", "program": "our DFT code", "energy_above_hull_meV_per_atom": 45, "magnetic_order": "none"}, "notes_on_the_results": {"notes": ["Part of La 5d lies far down, among the s bands, which pull its lower mark down to −8.6 eV, and can pull its centre too, which comes out at −2.97 eV, so neither is given as a value.", "Within 1.5 eV of the Fermi level the density of states, per eV and atom and averaged over about 0.1 eV, is highest (3.79) at the upper end of that range. Within 1.5 eV of the Fermi level it is lowest (0.097) at −1.20 eV."]}, "run_times": {"this_property": ["Our DFT code, r²SCAN+rVV10 single point with density of states (16 atoms, 5×5×5 k-mesh, 9×9×9 k-mesh for the density of states): 63 s on 16 vCPUs (AMD EPYC)."]}}